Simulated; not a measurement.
{"formula": "Ti2CoIrAs2", "space_group": "Pm", "property": "orbital make-up of the electronic states", "method": {"name": "r²SCAN, with Löwdin's projections of the states", "program": "our DFT code", "known_error": "In our tests on 61 crystals, our DFT code and VASP agreed within 0.05 eV on a centre and 1 point on a share nine times in ten, but another choice of orbitals often changes a share by 10 to 60% of itself, and typically moves a centre by 0.1 eV, or by 0.3 for an early metal's d and 0.7 for a metal's p."}, "notes": ["Our DFT code projects the states on free atoms' orbitals, made orthogonal by Löwdin's method, and our own script averages over energy, so counts and shares are approximate.", "A shell's centre is the mean energy of the middle 80% of its filled states, over all its element's atoms, and its marks are the means around their 10% and 90% points. Its count includes its share of the bonds, so a formally empty shell has one too.", "Energies are from the valence-band top, and states are counted down to −12 eV, or −17 for Ti 3d, As 4s and As 4p. A shell may have gaps between its marks, so its centre is a mean and needn't be a level. Weight in a distant band can pull a mark far out, and the centre too.", "The shares of the highest filled and the lowest empty state are means over any states that are degenerate with them. Those within 0.3 eV can differ, since a flatter band nearby can outweigh that state.", "The rest of the states lies in shells that aren't named, such as most elements' outer s, or in no orbital, as between the atoms. Most metals' empty p shells aren't projected on, so their neighbours' counts and shares take in part of that weight.", "These states are calculated without spin–orbit coupling, which would split Ir 5d.", "The remaining notes are on the crystal's structure and ground state.", "r²SCAN puts the magnetic metals Cr, Fe and Co too low in energy beside many of their compounds, so one that has been made can seem unstable, most of all where that element is among its competing phases."], "values": {"filled_shells": {"Ti 3d": {"electrons_per_atom": 2.9, "centre_eV": -1.99, "lower_mark_eV": -5.4, "upper_mark_eV": -0.5}, "Co 3d": {"electrons_per_atom": 8.0, "centre_eV": -1.75, "lower_mark_eV": -3.5, "upper_mark_eV": -0.8}, "Ir 5d": {"electrons_per_atom": 8.0, "centre_eV": -3.25, "lower_mark_eV": -5.3, "upper_mark_eV": -1.5}, "As 4s": {"electrons_per_atom": 1.6, "centre_eV": -11.92, "lower_mark_eV": -12.5, "upper_mark_eV": -8.3}, "As 4p": {"electrons_per_atom": 3.8, "centre_eV": -4.14, "lower_mark_eV": -6.1, "upper_mark_eV": -1.0}}, "shares_within_0.3_eV_of_the_valence_band_top_percent": {"Ti 3d": 65, "As 4p": 14, "Co 3d": 9, "Ir 5d": 6, "the rest": 6}, "shares_within_0.3_eV_of_the_conduction_band_bottom_percent": {"Ti 3d": 56, "Co 3d": 26, "As 4p": 10, "Ir 5d": 5, "As 4s": 1, "the rest": 3}, "shares_of_the_highest_filled_state_percent": {"Ti 3d": 73, "As 4p": 10, "Co 3d": 6, "Ir 5d": 4, "the rest": 7}, "shares_of_the_lowest_empty_state_percent": {"Ti 3d": 41, "Co 3d": 39, "As 4p": 11, "Ir 5d": 7, "the rest": 2}}, "structure": {"cell": {"a": 7.049, "b": 4.049, "c": 13.471, "beta": 99.66}, "sites": [["Ti", "1a", 0, 0, 0], ["Ti", "1a", 0.239, 0, 0.7489], ["Ti", "1a", 0.4857, 0, 0.4844], ["Ti", "1a", 0.7521, 0, 0.2481], ["Ti", "1b", 0.2323, 0.5, 0.246], ["Ti", "1b", 0.4768, 0.5, 0.9924], ["Ti", "1b", 0.7375, 0.5, 0.7439], ["Ti", "1b", 0.9874, 0.5, 0.4849], ["Co", "1a", 0.055, 0, 0.1846], ["Co", "1a", 0.2987, 0, 0.933], ["Co", "1a", 0.8031, 0, 0.4278], ["Co", "1b", 0.2996, 0.5, 0.4262], ["Ir", "1a", 0.5478, 0, 0.6773], ["Ir", "1b", 0.0504, 0.5, 0.6788], ["Ir", "1b", 0.5524, 0.5, 0.1828], ["Ir", "1b", 0.8018, 0.5, 0.9345], ["As", "1a", 0.1161, 0, 0.3677], ["As", "1a", 0.3539, 0, 0.1174], ["As", "1a", 0.6017, 0, 0.8708], ["As", "1a", 0.8599, 0, 0.6076], ["As", "1b", 0.1223, 0.5, 0.8724], ["As", "1b", 0.3583, 0.5, 0.6068], ["As", "1b", 0.6168, 0.5, 0.373], ["As", "1b", 0.8775, 0.5, 0.1253]], "relaxed_in": "r²SCAN", "starting_structure": "a calculated one from the Open Quantum Materials Database"}, "ground_state": {"method": "r²SCAN", "program": "our DFT code", "energy_above_hull_meV_per_atom": 27, "magnetic_order": "none"}, "notes_on_the_results": {"notes": ["The remaining notes are on the crystal's structure and ground state.", "At its size, the gap in r²SCAN is typically 20 to 40% too narrow, by our tests, and can be under half the real one."]}, "run_times": {"this_property": ["Our DFT code, r²SCAN single point with density of states (24 atoms, 72 k-points, 560-point k-mesh for the density of states): 4.0 min on 16 vCPUs (AMD EPYC)."]}}